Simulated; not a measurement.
{"formula": "Ni2ScSbO6", "space_group": "R3", "property": "relaxed structure and formation energy", "method": {"name": "r²SCAN+U (U = 2.4 eV on Ni)", "program": "dft", "known_error": "On oxides and halides with a U in our tests, it missed measured formation enthalpies by 0.03 eV per atom and volumes by 1% on average. Its competing phases and elements may have used any of our builds. Put on one zero, their energies agreed within 0.13 meV per atom in nine of ten, but about one magnetic run in fifty ended in another state."}, "notes": ["A learned potential took the relaxation's first steps, and DFT finished it. No distortion of lower symmetry was looked for, except any that an order of spins or orbitals brings, so the crystal may be unstable against one.", "The values with spin–orbit coupling rest on a further run, with no atom moved and the spins started along c. All the others leave it out.", "The hull is built from a list of measured and predicted phases of these elements, in the same method. Most of those were relaxed by a learned potential and then loosely by DFT, which in a few left the potential's cell as it was.", "The energies of the metals with a U, and of O₂, F₂ and Cl₂, each have a shift that is fitted to measured formation enthalpies.", "A label such as Ni1 counts that element's sites, in the structure's order.", "Our list of phases has no other structure of this formula, so none was compared.", "In our tests on oxides of divalent Mn or Ni, the gap in r²SCAN with a U was mostly too narrow, by up to 1.8 eV.", "r²SCAN+U can choose the wrong magnetic order, or give one to a crystal that really has none."], "values": {"formation_energy_eV_per_atom": -2.089, "energy_above_hull_meV_per_atom": 0, "band_gap_eV": 3.47, "gap_is_direct": false, "least_direct_gap_eV": 3.51, "density_g_per_cm3": 5.81, "volume_Å3_per_atom": 10.87, "magnetic_order": "ferrimagnetic", "kind_of_order_is_decided_in_this_method": true, "net_moment_μB_per_formula_unit": 0.0, "formation_energy_with_spin_orbit_eV_per_atom": -2.085, "band_gap_with_spin_orbit_eV": 3.47, "dimensions_of_bonding": 3, "is_polar": true, "nearest_neighbours_Å": {"Sb–O": 1.97, "Ni–O": 2.04, "Sc–O": 2.05}, "neighbours": {"Ni1": "6 O (3 at 2.04 and 3 at 2.12 Å) [NiO₆ octahedron, angles 82 to 102°]", "Ni2": "6 O (3 at 2.05 and 3 at 2.15 Å) [NiO₆ octahedron, angles 76 to 102°]", "Sc": "6 O (3 at 2.05 and 3 at 2.19 Å) [ScO₆ octahedron, angles 79 to 101°]", "Sb": "6 O (3 at 1.97 and 3 at 2.03 Å) [SbO₆ octahedron, angles 82 to 99°]", "O1": "1 Sb at 1.97 Å, 2 Ni at 2.05 and 2.12 Å and 1 Sc at 2.19 Å", "O2": "1 Sb at 2.03 Å, 2 Ni at 2.04 and 2.15 Å and 1 Sc at 2.05 Å"}, "shortest_distances_of_other_pairs_Å": {"Ni–Sb": 2.84, "Ni–Sc": 2.86, "Sc–Sb": 3.74, "Ni–Ni": 3.75}, "lowest_mixture_of_other_formulas": [{"formula": "Sc11Sb3O24", "space_group": "P1", "share_of_atoms": 0.345, "formation_energy_eV_per_atom": -3.342, "structure_is_by_analogy": true}, {"formula": "NiO", "space_group": "Fm-3m", "share_of_atoms": 0.327, "formation_energy_eV_per_atom": -1.234, "structure_is_from": "the Materials Project"}, {"formula": "NiSb2O6", "space_group": "P4_2/mnm", "share_of_atoms": 0.327, "formation_energy_eV_per_atom": -1.619, "structure_is_from": "the Materials Project"}], "energy_above_that_mixture_meV_per_atom": -1}, "structure": {"cell": {"a": 5.174, "c": 14.066}, "sites": [["Ni", "3a", 0, 0, 0], ["Ni", "3a", 0, 0, 0.4951], ["Sc", "3a", 0, 0, 0.2033], ["Sb", "3a", 0, 0, 0.6967], ["O", "9b", 0.0298, 0.3472, 0.7642], ["O", "9b", 0.0375, 0.6667, 0.269]], "relaxed_in": "r²SCAN+U (U = 2.4 eV on Ni)", "before_relaxation": {"source": "a calculated one from the Materials Project", "space_group": "R3", "cell": {"a": 5.229, "c": 14.183}, "sites": [["Ni", "3a", 0, 0, 0], ["Ni", "3a", 0, 0, 0.4948], ["Sc", "3a", 0, 0, 0.2044], ["Sb", "3a", 0, 0, 0.6973], ["O", "9b", 0.0308, 0.3487, 0.765], ["O", "9b", 0.0374, 0.6677, 0.2694]]}}, "measured": ["The measured magnetic order is antiferromagnetic, helical, k = (0, 0.036, 0), at 1.7 K, by neutron diffraction, on a powder (Ivanov et al., arXiv:1304.0474, 2013).", "The measured ordered moment of its Ni atoms is 1.87 μB, in a helical model with equal moments, at 1.7 K, by neutron diffraction, on a powder (Ivanov et al., arXiv:1304.0474, 2013).", "The measured Néel temperature is 60 K, by magnetometry, on a polycrystal (Ivanov et al., arXiv:1304.0474, 2013).", "The measured Weiss temperature is −120 K, from the magnetic susceptibility, on a powder (Ivanov et al., arXiv:1304.0474, 2013).", "A real order can be non-collinear, or repeat over a longer distance than any of the few arrangements that are calculated.", "An ordered moment that is measured by neutrons includes the orbital part, and in an antiferromagnet is lowered by zero-point fluctuations of the spins, while a calculated one is the spin within a sphere."], "notes_on_the_results": {"notes": ["Through its 6 O, Ni1 shares a face with 1 Sc, edges with 3 Sb, and corners with 6 Ni (Ni–O–Ni 128 to 133°) and 3 Sc. Through its 6 O, Ni2 shares a face with 1 Sb, edges with 3 Sc, and corners with 6 Ni (Ni–O–Ni 128 to 133°) and 3 Sb. Through its 6 O, Sc shares a face with 1 Ni, edges with 3 Ni, and corners with 3 Ni and 6 Sb. Through its 6 O, Sb shares a face with 1 Ni, edges with 3 Ni, and corners with 3 Ni and 6 Sc.", "The formation energy is relative to Ni's fitted energy, hcp Sc (ferromagnetic in r²SCAN, unlike the real metal; the moments lower that metal by about 40 meV per Sc atom), rhombohedral Sb and O₂'s fitted energy.", "The relaxed crystal is itself among the listed phases, one from the Materials Project, and the Materials Project or the COD lists a sample in its space group.", "Its opposed Ni moments are equal, as in an antiferromagnet, and it counts as ferrimagnetic only because no symmetry relates their sites.", "Occupations of the d shells' natural orbitals, out of 1 for each spin, with U = 2.4 eV on Ni: Ni1, majority 1.00 × 2, 0.99 × 3 and minority 1.00 × 2, 0.99, 0.15 × 2; Ni2, majority 1.00 × 5 and minority 0.99 × 3, 0.15 × 2.", "The band gap runs from the top of the valence bands at a point near k = (0.52, −0.18, 0.13) in the spin of the positive moments to the bottom of the conduction bands at Γ in the other. The least direct gap within one spin lies at Γ. Here k is in the reciprocal axes of the conventional cell."]}, "run_times": {"relaxation_and_ground_state": ["r²SCAN+U single point, 10 runs: from 6 s (10 atoms, 98 k-points, light settings) to 91 s (10 atoms, 7×7×7 k-mesh, spin-polarised) on 4 vCPUs, summing to 3.3 min.", "r²SCAN+U single point, 4 runs (20 atoms, spin-polarised, light settings): from 13 s to 15 s (both of those: 64 k-points) on 16 vCPUs (AMD EPYC), summing to 56 s.", "r²SCAN+U relaxation, 2 runs (10 atoms, 98 k-points, spin-polarised): 12 s (5 steps) and 18 s (6 steps) on 4 vCPUs.", "r²SCAN+U single point with band energies, 3 runs (10 atoms, spin-polarised): from 7 s (4×4×4 k-mesh, bands at 14 k-points) to 39 s (7×7×7 k-mesh, bands at 92 k-points) on 4 vCPUs, summing to 60 s.", "r²SCAN+U+SOC single point with band energies (10 atoms, 4×4×4 k-mesh, bands at 14 k-points): 91 s on 4 vCPUs (Intel Xeon 6975P-C).", "Together these used 40 vCPU-minutes."]}}